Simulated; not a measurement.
{"material": "NiAl(110) on SiC(10−10) (4H structure)", "family": "metal films on covalent crystals", "design": {"metal": "NiAl(110)", "substrate": "4H-SiC(10-10)"}, "interface": "NiAl(110) on SiC(10−10) (4H structure)", "metal_structure": "caesium chloride", "model": "A clean film on a clean face, at 0 K. It is strained to a common cell with at least six of its atoms to a layer, and never to a smaller one or a multiple of that, even where the two lattices match, so it usually meets the face at many different sites. The work of adhesion is the work to part them, or twice the metal's surface energy if that is less. The contact angle follows from it by the Young–Dupré equation.", "method": "r²SCAN+rVV10 with PAW at 450 eV, in the DFT code. The learned potential PET-MAD searched for the face's reconstruction and the film's placing, and DFT relaxed the lowest that it found, with the ceramic's lower half held and the film's outer layers rigid. There is no dipole correction. Each material's crystal and surface energy, and an insulator's band edges, were calculated once beforehand, and aren't among this design's timed runs.", "check_against_measurements": {"summary": "This method failed its check. The work of adhesion was compared with published wetting, mostly read at second hand. Nearly all is of liquid drops, whose works were divided by 0.78, the median ratio of the liquids' measured tensions to the calculated surface energies. On 27 pairs, changes were 0.65 J/m² off, where 0.45 was allowed and predicting none gives 0.61, and the values were 0.7 J/m² too high on average, perhaps because the measured faces were oxidised. Changes of metal on one crystal were 0.44 off, against 0.70, and changes of crystal 0.92, against 0.36. The angle was not scored, and the height and the barrier are unchecked. Only six of the listed crystals were compared, and no film of Sb, Bi or a compound.", "properties": {}}, "known_limit": "The work to part is the strained film's, while the metal's surface energy is the unstrained one. The contact angle, the cap on the work of adhesion and any interface energy therefore mix the two, and may be biased where the strain changes the film's area by over 5%, as it does in this cell. The size of that bias wasn't calculated.", "warnings": ["The film is perfectly ordered, and none of its elements is let gather at a face. Its contact angle is only formal."], "work_of_adhesion_J_per_m2": 2.83, "work_to_part_J_per_m2": 2.83, "work_to_part_before_sides_relax_J_per_m2": 4.08, "work_to_part_by_PET_MAD_J_per_m2": 2.47, "given_back_as_sides_relax_J_per_m2": {"film": 0.52, "ceramic": 0.73}, "contact_angle_degrees": 65, "metal_surface_energy_J_per_m2": 2.0, "ceramic_surface_energy_mean_of_both_faces_J_per_m2": 3.38, "first_layer_above_highest_ceramic_atom_angstrom": 1.56, "first_layer_to_nearest_ceramic_atom": {"Al–Si": {"least_angstrom": 2.52, "mean_angstrom": 2.74, "film_atoms": 10, "film_atoms_near_the_least": 9, "near_means_within_angstrom": 0.35}, "Al–C": {"least_angstrom": 1.98, "mean_angstrom": 2.6, "film_atoms": 10, "film_atoms_near_the_least": 4, "near_means_within_angstrom": 0.35}, "Ni–Si": {"least_angstrom": 2.17, "mean_angstrom": 2.54, "film_atoms": 10, "film_atoms_near_the_least": 6, "near_means_within_angstrom": 0.35}, "Ni–C": {"least_angstrom": 2.01, "mean_angstrom": 2.57, "film_atoms": 10, "film_atoms_near_the_least": 6, "near_means_within_angstrom": 0.35}}, "in_the_top_angstrom_of_a_cell_of_the_bare_face": "3 C and 3 Si", "area_angstrom2": 123.8, "film_principal_strains": [0.0637, 0.0082], "angle_as_laid_between_film_shortest_in_plane_bond_and_face_shortest_repeat_degrees": 37.1, "k_mesh": [3, 2, 1], "electron_barrier_with_HSE06_edges_eV": 1.69, "ceramic_HSE06_gap_on_its_mesh_eV": 3.14, "barrier_range_over_the_middle_atoms_eV": 0.82, "barrier_definition": "The bulk's HSE06 conduction edge, lined up on the electrostatic potential at the slab's middle atoms, less the slab's r²SCAN+rVV10 Fermi level. The range is the span of those atoms' line-ups. That span is between single sites of a thin, relaxed slab, and isn't the mean's error. In 173 test designs the innermost atoms alone moved the mean by at most about 0.25 eV.", "bulk_HSE06_and_r2SCAN_edges_seconds_on_16_CPUs": 20, "crystals": ["SiC is indexed in P63mc, with a = 3.075 Å, c = 10.067 Å, as DFT relaxed it. It started from the Materials Project's entry mp-11714, which PET-MAD relaxed first.", "NiAl is indexed in Pm-3m, with a = 2.857 Å, as DFT relaxed it. It started from the Crystallography Open Database's entry 9008802, which PET-MAD relaxed first."], "structure_relaxed_by_PET_MAD": {"cell_angstrom": [[3.075, 10.067, 0.0], [-12.299, 0.0, 0.0], [0.0, 0.0, 28.292]], "elements": ["Si", "Si", "Si", "Si", "C", "C", "C", "C", "Si", "Si", "Si", "Si", "Si", "Si", "Si", "Si", "C", "C", "C", "C", "C", "C", "C", "C", "Si", "Si", "Si", "Si", "C", "C", "C", "C", "Si", "Si", "Si", "Si", "C", "C", "C", "C", "Si", "Si", "Si", "Si", "Si", "Si", "Si", "Si", "C", "C", "C", "C", "C", "C", "C", "C", "Si", "Si", "Si", "Si", "C", "C", "C", "C", "Si", "Si", "Si", "Si", "C", "C", "C", "C", "Si", "Si", "Si", "Si", "Si", "Si", "Si", "Si", "C", "C", "C", "C", "C", "C", "C", "C", "Si", "Si", "Si", "Si", "C", "C", "C", "C", "Si", "Si", "Si", "Si", "C", "C", "C", "C", "Si", "Si", "Si", "Si", "Si", "Si", "Si", "Si", "C", "C", "C", "C", "C", "C", "C", "C", "Si", "Si", "Si", "Si", "C", "C", "C", "C", "Al", "Al", "Al", "Al", "Al", "Al", "Al", "Al", "Al", "Al", "Ni", "Ni", "Ni", "Ni", "Ni", "Ni", "Ni", "Ni", "Ni", "Ni", "Al", "Al", "Al", "Al", "Al", "Al", "Al", "Al", "Al", "Al", "Ni", "Ni", "Ni", "Ni", "Ni", "Ni", "Ni", "Ni", "Ni", "Ni", "Al", "Al", "Al", "Al", "Al", "Al", "Al", "Al", "Al", "Al", "Ni", "Ni", "Ni", "Ni", "Ni", "Ni", "Ni", "Ni", "Ni", "Ni", "Al", "Al", "Al", "Al", "Al", "Al", "Al", "Al", "Al", "Al", "Ni", "Ni", "Ni", "Ni", "Ni", "Ni", "Ni", "Ni", "Ni", "Ni"], "positions_angstrom": [[-7.687, 7.661, 5.551], [-4.612, 7.661, 5.551], [-1.537, 7.661, 5.551], [1.537, 7.661, 5.551], [-7.687, 9.376, 5.5], [-4.612, 9.376, 5.5], [-1.537, 9.376, 5.5], [1.537, 9.376, 5.5], [-9.224, 0.084, 6.136], [-6.15, 0.084, 6.136], [-3.075, 0.084, 6.136], [-0.0, 0.084, 6.136], [-9.224, 4.964, 6.415], [-6.149, 4.964, 6.415], [-3.074, 4.964, 6.415], [0.0, 4.964, 6.415], [-9.224, 1.916, 6.32], [-6.149, 1.916, 6.32], [-3.074, 1.916, 6.32], [0.0, 1.916, 6.32], [-9.224, 6.797, 6.117], [-6.149, 6.797, 6.117], [-3.075, 6.797, 6.117], [0.0, 6.797, 6.117], [-7.686, 2.467, 7.105], [-4.612, 2.467, 7.105], [-1.537, 2.467, 7.105], [-10.761, 2.467, 7.105], [-7.687, 4.372, 7.177], [-4.612, 4.372, 7.177], [-1.537, 4.372, 7.177], [-10.761, 4.372, 7.177], [-9.224, 7.592, 8.034], [-6.149, 7.592, 8.034], [-3.075, 7.592, 8.034], [-0.0, 7.592, 8.034], [-9.224, 9.459, 8.021], [-6.149, 9.459, 8.021], [-3.075, 9.459, 8.021], [0.0, 9.459, 8.021], [-7.687, 0.012, 8.9], [-4.612, 0.012, 8.9], [-1.537, 0.012, 8.9], [-10.762, 0.012, 8.9], [-7.687, 5.043, 8.969], [-4.612, 5.043, 8.969], [-1.537, 5.043, 8.969], [1.537, 5.043, 8.969], [-7.687, 1.894, 8.959], [-4.612, 1.894, 8.959], [-1.537, 1.894, 8.959], [-10.762, 1.894, 8.959], [-7.687, 6.922, 8.884], [-4.612, 6.922, 8.884], [-1.537, 6.922, 8.884], [1.537, 6.922, 8.884], [-9.224, 2.517, 9.816], [-6.149, 2.517, 9.816], [-3.075, 2.517, 9.816], [0.0, 2.517, 9.816], [-9.224, 4.41, 9.816], [-6.149, 4.41, 9.816], [-3.075, 4.41, 9.816], [-0.0, 4.41, 9.816], [-7.685, 7.57, 10.734], [-4.609, 7.573, 10.72], [-1.526, 7.574, 10.724], [1.536, 7.572, 10.739], [-7.686, 9.448, 10.708], [-4.612, 9.449, 10.704], [-1.544, 9.452, 10.717], [1.523, 9.45, 10.718], [-9.219, -0.007, 11.601], [-6.158, -0.003, 11.614], [-3.092, -0.005, 11.628], [-0.006, -0.001, 11.589], [-9.227, 5.056, 11.595], [-6.137, 5.053, 11.61], [-3.067, 5.052, 11.602], [-0.002, 5.059, 11.609], [-9.219, 1.887, 11.581], [-6.152, 1.893, 11.585], [-3.082, 1.887, 11.582], [0.001, 1.889, 11.564], [-9.221, 6.934, 11.628], [-6.139, 6.931, 11.627], [-3.065, 6.932, 11.596], [0.0, 6.941, 11.638], [-7.687, 2.523, 12.431], [-4.613, 2.536, 12.427], [-1.534, 2.537, 12.4], [-10.766, 2.525, 12.411], [-7.69, 4.423, 12.461], [-4.595, 4.425, 12.488], [-1.54, 4.423, 12.469], [-10.755, 4.42, 12.456], [-6.117, 7.546, 13.473], [-3.047, 7.54, 13.414], [-0.008, 7.538, 13.522], [-9.234, 7.551, 13.49], [-6.141, 9.425, 13.397], [-3.105, 9.431, 13.412], [-0.056, 9.441, 13.471], [-9.245, 9.429, 13.384], [-4.633, 10.012, 14.393], [-1.634, 10.076, 14.391], [1.517, 10.078, 14.258], [-7.694, 10.006, 14.258], [-7.697, 5.091, 14.224], [-4.543, 5.052, 14.294], [-1.525, 5.039, 14.282], [1.533, 5.081, 14.238], [-7.685, 1.868, 14.213], [-4.65, 1.903, 14.185], [-1.516, 1.87, 14.114], [-10.764, 1.838, 14.146], [-7.671, 6.96, 14.366], [-4.552, 6.914, 14.329], [-1.558, 6.889, 14.367], [1.544, 6.93, 14.379], [-9.252, 2.542, 14.928], [-6.167, 2.653, 14.956], [-3.053, 2.425, 14.976], [0.009, 2.503, 15.002], [-9.228, 4.4, 15.109], [-6.158, 4.512, 15.07], [-3.021, 4.305, 15.181], [0.024, 4.369, 15.027], [-8.579, 14.576, 16.904], [-7.242, 10.67, 16.814], [-11.222, 13.663, 16.972], [-9.873, 9.683, 16.717], [-5.84, 15.707, 16.732], [-13.925, 12.39, 17.086], [-12.639, 8.865, 16.691], [-16.766, 11.577, 16.915], [-12.883, 17.589, 16.175], [-15.32, 16.354, 16.548], [-7.649, 17.44, 16.42], [-6.408, 13.25, 16.992], [-10.641, 16.942, 16.407], [-9.241, 12.083, 17.157], [-7.882, 7.889, 16.286], [-13.124, 15.128, 16.924], [-11.906, 11.232, 16.933], [-15.752, 13.863, 16.929], [-14.729, 9.917, 16.708], [-17.431, 9.331, 16.708], [-9.043, 16.729, 18.601], [-7.777, 12.646, 18.886], [-11.742, 15.76, 18.724], [-10.635, 11.571, 18.922], [-6.267, 17.687, 18.636], [-14.548, 14.671, 18.84], [-13.376, 10.522, 18.829], [-17.312, 13.672, 18.85], [-16.132, 9.54, 18.758], [-18.907, 8.559, 18.637], [-7.074, 15.167, 18.747], [-18.142, 11.072, 18.827], [-9.836, 14.122, 18.868], [-8.579, 10.106, 18.828], [-16.606, 16.132, 18.683], [-12.576, 13.155, 18.904], [-11.306, 9.12, 18.73], [-15.386, 12.084, 18.891], [-14.116, 8.1, 18.757], [-13.857, 17.127, 18.487], [-8.436, 14.63, 20.772], [-7.206, 10.604, 20.772], [-11.203, 13.624, 20.772], [-9.973, 9.597, 20.772], [-5.669, 15.637, 20.772], [-13.97, 12.617, 20.772], [-12.741, 8.59, 20.772], [-16.738, 11.61, 20.772], [-12.433, 17.65, 20.772], [-15.2, 16.644, 20.772], [-7.667, 17.147, 20.772], [-6.437, 13.12, 20.772], [-10.434, 16.14, 20.772], [-9.205, 12.114, 20.772], [-7.975, 8.087, 20.772], [-13.202, 15.134, 20.772], [-11.972, 11.107, 20.772], [-15.969, 14.127, 20.772], [-14.739, 10.1, 20.772], [-17.506, 9.094, 20.772], [-9.051, 16.644, 22.792], [-7.821, 12.617, 22.792], [-11.818, 15.637, 22.792], [-10.588, 11.61, 22.792], [-6.284, 17.65, 22.792], [-14.585, 14.63, 22.792], [-13.356, 10.604, 22.792], [-17.353, 13.624, 22.792], [-16.123, 9.597, 22.792], [-18.89, 8.59, 22.792], [-7.052, 15.134, 22.792], [-18.121, 11.107, 22.792], [-9.82, 14.127, 22.792], [-8.59, 10.1, 22.792], [-16.584, 16.14, 22.792], [-12.587, 13.12, 22.792], [-11.357, 9.094, 22.792], [-15.354, 12.114, 22.792], [-14.124, 8.087, 22.792], [-13.817, 17.147, 22.792]]}, "structure_relaxed_by_DFT": {"cell_angstrom": [[3.075, 10.067, 0.0], [-12.299, 0.0, 0.0], [0.0, 0.0, 28.292]], "elements": ["Si", "Si", "Si", "Si", "C", "C", "C", "C", "Si", "Si", "Si", "Si", "Si", "Si", "Si", "Si", "C", "C", "C", "C", "C", "C", "C", "C", "Si", "Si", "Si", "Si", "C", "C", "C", "C", "Si", "Si", "Si", "Si", "C", "C", "C", "C", "Si", "Si", "Si", "Si", "Si", "Si", "Si", "Si", "C", "C", "C", "C", "C", "C", "C", "C", "Si", "Si", "Si", "Si", "C", "C", "C", "C", "Si", "Si", "Si", "Si", "C", "C", "C", "C", "Si", "Si", "Si", "Si", "Si", "Si", "Si", "Si", "C", "C", "C", "C", "C", "C", "C", "C", "Si", "Si", "Si", "Si", "C", "C", "C", "C", "Si", "Si", "Si", "Si", "C", "C", "C", "C", "Si", "Si", "Si", "Si", "Si", "Si", "Si", "Si", "C", "C", "C", "C", "C", "C", "C", "C", "Si", "Si", "Si", "Si", "C", "C", "C", "C", "Al", "Al", "Al", "Al", "Al", "Al", "Al", "Al", "Al", "Al", "Ni", "Ni", "Ni", "Ni", "Ni", "Ni", "Ni", "Ni", "Ni", "Ni", "Al", "Al", "Al", "Al", "Al", "Al", "Al", "Al", "Al", "Al", "Ni", "Ni", "Ni", "Ni", "Ni", "Ni", "Ni", "Ni", "Ni", "Ni", "Al", "Al", "Al", "Al", "Al", "Al", "Al", "Al", "Al", "Al", "Ni", "Ni", "Ni", "Ni", "Ni", "Ni", "Ni", "Ni", "Ni", "Ni", "Al", "Al", "Al", "Al", "Al", "Al", "Al", "Al", "Al", "Al", "Ni", "Ni", "Ni", "Ni", "Ni", "Ni", "Ni", "Ni", "Ni", "Ni"], "positions_angstrom": [[-7.687, 7.661, 5.551], [-4.612, 7.661, 5.551], [-1.537, 7.661, 5.551], [1.537, 7.661, 5.551], [-7.687, 9.376, 5.5], [-4.612, 9.376, 5.5], [-1.537, 9.376, 5.5], [1.537, 9.376, 5.5], [-9.224, 0.084, 6.136], [-6.15, 0.084, 6.136], [-3.075, 0.084, 6.136], [-0.0, 0.084, 6.136], [-9.224, 4.964, 6.415], [-6.149, 4.964, 6.415], [-3.074, 4.964, 6.415], [0.0, 4.964, 6.415], [-9.224, 1.916, 6.32], [-6.149, 1.916, 6.32], [-3.074, 1.916, 6.32], [0.0, 1.916, 6.32], [-9.224, 6.797, 6.117], [-6.149, 6.797, 6.117], [-3.075, 6.797, 6.117], [0.0, 6.797, 6.117], [-7.686, 2.467, 7.105], [-4.612, 2.467, 7.105], [-1.537, 2.467, 7.105], [-10.761, 2.467, 7.105], [-7.687, 4.372, 7.177], [-4.612, 4.372, 7.177], [-1.537, 4.372, 7.177], [-10.761, 4.372, 7.177], [-9.224, 7.592, 8.034], [-6.149, 7.592, 8.034], [-3.075, 7.592, 8.034], [0.0, 7.592, 8.034], [-9.224, 9.459, 8.021], [-6.149, 9.459, 8.021], [-3.075, 9.459, 8.021], [0.0, 9.459, 8.021], [-7.687, 0.012, 8.9], [-4.612, 0.012, 8.9], [-1.537, 0.012, 8.9], [-10.762, 0.012, 8.9], [-7.687, 5.043, 8.969], [-4.612, 5.043, 8.969], [-1.537, 5.043, 8.969], [1.537, 5.043, 8.969], [-7.687, 1.894, 8.959], [-4.612, 1.894, 8.959], [-1.537, 1.894, 8.959], [-10.762, 1.894, 8.959], [-7.687, 6.922, 8.884], [-4.612, 6.922, 8.884], [-1.537, 6.922, 8.884], [1.537, 6.922, 8.884], [-9.224, 2.517, 9.816], [-6.149, 2.517, 9.816], [-3.075, 2.517, 9.816], [0.0, 2.517, 9.816], [-9.224, 4.41, 9.816], [-6.149, 4.41, 9.816], [-3.075, 4.41, 9.816], [0.0, 4.41, 9.816], [-7.683, 7.566, 10.728], [-4.605, 7.569, 10.717], [-1.527, 7.57, 10.722], [1.536, 7.568, 10.732], [-7.682, 9.443, 10.706], [-4.607, 9.445, 10.702], [-1.541, 9.446, 10.715], [1.526, 9.446, 10.716], [-9.213, -0.013, 11.596], [-6.154, -0.008, 11.61], [-3.09, -0.01, 11.625], [-0.002, -0.007, 11.584], [-9.226, 5.052, 11.585], [-6.134, 5.05, 11.604], [-3.064, 5.047, 11.596], [0.0, 5.052, 11.601], [-9.215, 1.879, 11.578], [-6.147, 1.888, 11.585], [-3.08, 1.881, 11.579], [0.006, 1.88, 11.559], [-9.22, 6.928, 11.619], [-6.136, 6.926, 11.619], [-3.065, 6.926, 11.598], [0.001, 6.933, 11.63], [-7.684, 2.52, 12.42], [-4.608, 2.534, 12.422], [-1.529, 2.527, 12.392], [-10.761, 2.512, 12.404], [-7.688, 4.416, 12.45], [-4.592, 4.42, 12.482], [-1.538, 4.409, 12.456], [-10.751, 4.407, 12.441], [-6.112, 7.54, 13.46], [-3.045, 7.532, 13.422], [-0.007, 7.529, 13.507], [-9.233, 7.544, 13.474], [-6.128, 9.416, 13.389], [-3.098, 9.422, 13.404], [-0.044, 9.432, 13.461], [-9.234, 9.42, 13.372], [-4.62, 10.011, 14.376], [-1.622, 10.068, 14.373], [1.534, 10.071, 14.256], [-7.682, 9.988, 14.254], [-7.696, 5.083, 14.209], [-4.533, 5.037, 14.29], [-1.52, 5.025, 14.26], [1.534, 5.072, 14.212], [-7.682, 1.861, 14.2], [-4.641, 1.891, 14.181], [-1.504, 1.86, 14.099], [-10.754, 1.825, 14.144], [-7.669, 6.949, 14.344], [-4.554, 6.905, 14.344], [-1.553, 6.869, 14.352], [1.543, 6.917, 14.359], [-9.245, 2.543, 14.912], [-6.163, 2.636, 14.937], [-3.039, 2.406, 14.964], [0.013, 2.494, 14.997], [-9.229, 4.397, 15.087], [-6.157, 4.49, 15.044], [-3.013, 4.284, 15.164], [0.033, 4.357, 14.999], [-8.602, 14.648, 16.874], [-7.266, 10.617, 16.798], [-11.223, 13.641, 16.942], [-9.9, 9.673, 16.702], [-5.844, 15.74, 16.686], [-13.9, 12.446, 17.075], [-12.704, 8.863, 16.658], [-16.8, 11.594, 16.88], [-12.798, 17.556, 16.22], [-15.288, 16.392, 16.491], [-7.694, 17.412, 16.419], [-6.428, 13.27, 16.96], [-10.548, 16.827, 16.428], [-9.227, 12.078, 17.134], [-7.852, 7.951, 16.24], [-13.141, 15.078, 16.916], [-11.921, 11.215, 16.903], [-15.744, 13.877, 16.895], [-14.781, 9.97, 16.674], [-17.425, 9.323, 16.646], [-9.056, 16.747, 18.573], [-7.778, 12.664, 18.835], [-11.744, 15.763, 18.675], [-10.647, 11.574, 18.869], [-6.275, 17.706, 18.583], [-14.569, 14.686, 18.804], [-13.394, 10.528, 18.778], [-17.317, 13.69, 18.795], [-16.157, 9.55, 18.713], [-18.918, 8.557, 18.584], [-7.072, 15.185, 18.712], [-18.162, 11.068, 18.784], [-9.838, 14.108, 18.834], [-8.589, 10.128, 18.81], [-16.616, 16.154, 18.615], [-12.57, 13.184, 18.882], [-11.327, 9.125, 18.672], [-15.402, 12.086, 18.834], [-14.146, 8.115, 18.691], [-13.862, 17.135, 18.475], [-8.446, 14.64, 20.716], [-7.216, 10.614, 20.716], [-11.213, 13.634, 20.716], [-9.983, 9.607, 20.716], [-5.678, 15.647, 20.716], [-13.98, 12.627, 20.716], [-12.75, 8.6, 20.716], [-16.748, 11.62, 20.716], [-12.443, 17.66, 20.716], [-15.21, 16.654, 20.716], [-7.677, 17.157, 20.716], [-6.447, 13.13, 20.716], [-10.444, 16.15, 20.716], [-9.214, 12.124, 20.716], [-7.985, 8.097, 20.716], [-13.212, 15.144, 20.716], [-11.982, 11.117, 20.716], [-15.979, 14.137, 20.716], [-14.749, 10.11, 20.716], [-17.516, 9.104, 20.716], [-9.061, 16.654, 22.736], [-7.831, 12.627, 22.736], [-11.828, 15.647, 22.736], [-10.598, 11.62, 22.736], [-6.294, 17.66, 22.736], [-14.595, 14.64, 22.736], [-13.365, 10.614, 22.736], [-17.362, 13.634, 22.736], [-16.133, 9.607, 22.736], [-18.9, 8.6, 22.736], [-7.062, 15.144, 22.736], [-18.131, 11.117, 22.736], [-9.829, 14.137, 22.736], [-8.6, 10.11, 22.736], [-16.594, 16.15, 22.736], [-12.597, 13.13, 22.736], [-11.367, 9.104, 22.736], [-15.364, 12.124, 22.736], [-14.134, 8.097, 22.736], [-13.826, 17.157, 22.736]]}, "run_times": ["search of a film's placings with PET-MAD (208 atoms): 262 s on 16 vCPUs (AMD EPYC).", "r²SCAN+rVV10 relaxation of a slab, 5 runs (80 to 208 atoms): 55 to 777 s each on 16 vCPUs (AMD EPYC).", "r²SCAN+rVV10 levels of a slab (208 atoms): 119 s on 16 vCPUs (AMD EPYC)."]}